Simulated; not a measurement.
{"fragment": "I", "formula": "I", "covered_by": "Al(CH3)*, 8 in the cell, or 5.7 a nm²", "face": "Al₃Ti(110)", "about": "Part of a network of reactions for the thermal atomic layer deposition of Al3Ti on itself. The slab was cut from the crystal at rev-vdW-DF2's lattice (a = 3.833, c = 8.610 Å), and is 8.1 Å thick, with its lowest 57% of atoms held and Al outermost. In rev-vdW-DF2 it had the lowest surface energy of 23 endings of 9 low-index faces that aren't polar, each in its smallest cell, at chemical potentials midway between those of the film's equilibria with its two neighbouring solids. In rev-vdW-DF2's tests of this slab with Cl, CO and an adatom, a finer k-mesh than the energies' moved an energy of adsorption by up to 0.03 eV (1.9%), a wider cell (where the site was the same) by 0.007 eV (0.5%), and more held layers by 0.07 eV (4.5%), where the percentages are of those energies' mean size.", "method": "Plane-wave PAW DFT in our DFT code. rev-vdW-DF2 made the structures and vibrations, from starts that learned potentials proposed, and r²SCAN+rVV10, optB88-vdW and RPBE are single points on those structures. optB88-vdW is close kin to rev-vdW-DF2, so their agreement shows little. RPBE has no dispersion, so it binds large fragments too weakly, to the slab and to each other. A star marks what is adsorbed. Energies are electronic, with no zero-point energy unless they say so. PET-MAD ran with D3 dispersion. The slab is Al66Ti18, with its lowest 48 atoms held, in a cell of 1.40 nm² by 25 Å, with a dipole correction. Its k-mesh is 2×2 shifted for structures and 3×3 shifted for energies, which are extrapolated from a Gaussian smearing of 0.2 eV. Each energy had a search for lower electronic states. rev-vdW-DF2's also tested for a magnet, and the other methods have spin only where it found one. In a bond or a structure the slab's atoms are marked (s) and the layer's (l), and z is from the slab's highest atom under the layer alone. Atoms count as bonded within 1.22 times the sum of their covalent radii plus 0.1 Å, and hollows of different stacking aren't told apart. Wavenumbers are with the slab held still, so by the reduced mass the stretch of a bond to one of its atoms is too low, by up to about half where that atom is much the lighter. The layer is held still too, so the stretch of a heavy atom's bond to one of its light atoms can be several times too low. The layer's copies are spectators, and whatever the equation names is added to them. Every structure has that same count, which stay whole on the slab but are arranged anew, and its energy is taken against the layer alone, as its own search arranged it, which needn't be the lowest way. What is added can squeeze the spectators into the rest of a small cell, which can cost more than on a wide face at this coverage. Only a metal atom that is added, bare or in a complex, may bond to spectators, and not if one of its ligands is their like. Any other bond to one counts as another species, and so as another step. Whether such a layer would form, or last at a process's temperature, isn't tested here.", "the_layer_alone_in_rev-vdW-DF2": {"copies_by_their_bonds": {"Al to 5 Al": 3, "Al to 4 Al and 1 Ti": 2, "Al to 2 Al": 2, "Al to 3 Al and 1 Ti": 1}, "contacts_of_bonding_length_between_copies": {"Al–Al": 6}}, "known_errors": ["Against 9 binding energies of H, O and small molecules on Ru, Rh and Ir, derived from measurements, the mean absolute error was 0.33 eV (29% of the mean size) in rev-vdW-DF2, 0.49 (43%) in r²SCAN+rVV10, 0.33 (29%) in optB88-vdW and 0.29 (25%) in RPBE. In rev-vdW-DF2, all of them were too strong. RPBE's error is mostly that of NH₃ and two alkanes, which it binds too weakly or not at all. In rev-vdW-DF2, 7 differences between them of over 0.2 eV (0.61 on average) were 25% off, and 100% had the right sign. So rev-vdW-DF2 missed our pass mark (0.2 eV and 25%, with differences under 50% off and 85% right in sign). Trends between faces are barely tested. No measured case had a halogen, a precursor or a large ligand, or was on Mo or a compound.", "That check is of clean faces. Among spectators only two values were checked, water's binding among O on Ru and CO's barrier to burning among O on Rh (with 0.44 of a layer, against the measured 0.5), and the mean absolute error was 0.18 eV (20% of the mean size) in rev-vdW-DF2, 0.33 (37%) in r²SCAN+rVV10, 0.18 (21%) in optB88-vdW and 0.27 (30%) in RPBE. These are too few for a pass.", "A lower arrangement may exist. A fragment that is no step's reactant has seldom had such a start.", "Of 161 random states and tops on covered faces, a search twice as long from another seed found one lower by over 0.1 eV for 29 (18%), by 1.12 eV at most, and only a higher one for 25. It found one for 1 of the 2 that had none.", "In 14 random cases with no spin in the narrower cells, VASP's r²SCAN+rVV10 gave the saddles' heights over their two ends within 0.008 eV of this program's on average (1.0% of their mean size), and 0.04 eV at worst."], "search": "The learned potential PET-MAD relaxed 68 starts, and then 32 changes to the lowest. Some were set aside, as it bonded to a spectator (38 starts); a spectator broke up (1 start). Another learned potential relaxed the lowest again. DFT relaxed 5 of the proposed structures.", "reaction": "I(g) → I*", "its_energy_eV": {"covered": {"rev-vdW-DF2": -2.77, "r²SCAN+rVV10": -2.67, "optB88-vdW": -2.85, "RPBE": -2.06, "range": "0.79 eV, 31% of their mean size (0.18 eV without RPBE)", "signs": "agree"}, "clean": {"rev-vdW-DF2": -2.71, "r²SCAN+rVV10": -2.75, "optB88-vdW": -2.72, "RPBE": -2.3}}, "rise_from_the_clean_face_eV": {"rev-vdW-DF2": -0.06, "r²SCAN+rVV10": 0.07, "optB88-vdW": -0.13, "RPBE": 0.24, "range": "0.37 eV, 296% of their mean size (0.20 eV without RPBE)", "signs": "differ"}, "in_rev-vdW-DF2": {"bonded": "I to 2 Al", "bonded_on_the_clean_face": "I to 2 Al", "bonds_to_the_slab_Å": {"I1–Al(s)": [2.75, 2.88]}, "bader_charge_e": -0.67, "work_function_eV": {"the_layer_alone": 4.36, "with_it": 4.52}, "wavenumbers_cm-1": "36 54 101", "to_the_nearest_spectators_Å": ["I1–H(l) 3.33", "I1–H(l) 3.34", "I1–H(l) 3.63"], "structure_Å": "I1 0.00 0.00 2.31; Al(s) -1.49 -0.04 -0.15; Al(s) 1.30 -0.04 -0.12; H(l) -0.11 3.00 3.75; H(l) -2.44 2.15 3.08; H(l) 3.15 -1.63 3.09"}, "run_times": ["a search for a fragment's layers with the learned potential PET-MAD (194 atoms): 8,854 s on 16 vCPUs (AMD EPYC).", "anneals by molecular dynamics, and relaxations with a learned potential, and not DFT (124 atoms): 138 s on one shared H100.", "relaxations with a learned potential, and not DFT, 2 runs (124 to 125 atoms): 2 s each on one shared H100.", "rev-vdW-DF2 relaxation of a slab in our DFT code, 10 runs (124 to 125 atoms): 108 to 521 s each on 16 vCPUs (AMD EPYC, Intel Xeon).", "rev-vdW-DF2 single point on a slab in our DFT code, with a search for lower electronic states, 5 runs (124 to 125 atoms): 39 to 671 s each on 16 vCPUs (AMD EPYC, Intel Xeon).", "a search for a fragment's poses with the learned potential PET-MAD (85 atoms): 57 s on 16 vCPUs (AMD EPYC).", "a search for a fragment's poses among spectators with the learned potential PET-MAD (125 atoms): 521 s on 16 vCPUs (AMD EPYC).", "r²SCAN+rVV10 single point on a slab in our DFT code, with a search for lower electronic states, 2 runs (124 to 125 atoms): 127 to 166 s each on 16 vCPUs (AMD EPYC).", "optB88-vdW single point on a slab in our DFT code, with a search for lower electronic states, 2 runs (124 to 125 atoms): 41 to 47 s each on 16 vCPUs (AMD EPYC).", "RPBE single point on a slab in our DFT code, with a search for lower electronic states, 2 runs (124 to 125 atoms): 37 to 45 s each on 16 vCPUs (AMD EPYC).", "rev-vdW-DF2 force constants of an adsorbate by finite differences in our DFT code (125 atoms): 92 s on 16 vCPUs (AMD EPYC)."]}